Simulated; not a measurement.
{"formula": "Ba2FeN2", "space_group": "C2/m", "property": "dielectric response", "method": {"name": "r²SCAN+U (U = 2.5 eV on Fe) finite displacements for the vibrations and the Born charges, by forces and Berry phases, and HSE06 perturbation theory for the electronic permittivity, at 0 K, in its magnetic order", "program": "dft", "known_error": "In our tests of this method on magnetic insulators in which HSE06 gave a value, most of them with a U, the electronic permittivity was typically 5% from the measured one (12 crystals, whose mean errors reached 10%), and the static one typically 7% (15, many measured at room temperature, whose mean errors reached 21%)."}, "notes": ["Perturbation theory here doesn't take r²SCAN with spin, so the electronic permittivity is HSE06's, on the same structure.", "The indices and the reflectance, at normal incidence, hold well below the gap and above the vibrations, and the polarisability is by Clausius and Mossotti's relation. A single permittivity is a mean over directions, and the single index and the reflectance follow from the mean electronic permittivity. The principal indices are listed lowest first, and the birefringence is their spread.", "Tensors have x along a and y in the plane of a and b, and a Born tensor is that of the atom at its site's listed position, with a row for each direction of the field. An element's sites are numbered in the structure's order.", "The listed frequencies are harmonic, at Γ and transverse, with each degenerate set given once. Stability away from Γ wasn't calculated.", "The remaining notes are on the crystal's structure and ground state.", "r²SCAN can choose the wrong magnetic order, or give one to a crystal that really has none.", "r²SCAN puts the magnetic metals Cr, Fe and Co too low in energy beside many of their compounds, so this crystal's energy above the hull may be too high."], "caution": "Some of these results are doubtful; see the notes after them.", "structure": {"cell": {"a": 11.953, "b": 5.692, "c": 7.747, "beta": 126.61}, "sites": [["Ba", "4i", 0.0596, 0, 0.2939], ["Ba", "4i", 0.3147, 0, 0.9107], ["Fe", "4i", 0.3755, 0, 0.3698], ["N", "4i", 0.1929, 0, 0.1187], ["N", "4i", 0.4824, 0, 0.6699]], "relaxed_in": "r²SCAN", "starting_structure": "a calculated one from the Alexandria database"}, "values": {"static_permittivity": 25.1, "electronic_permittivity": 6.77, "ionic_permittivity": 18.3, "refractive_index": 2.6, "principal_refractive_indices": [2.372, 2.593, 2.821], "birefringence": 0.449, "reflectance_below_the_gap": 0.198, "electronic_polarisability_Å3_per_formula_unit": 16.9, "static_permittivity_tensor": [[37.6, 0, 7.6], [0, 17.1, 0], [7.6, 0, 20.5]], "electronic_permittivity_tensor": [[7.24, 0, 0.61], [0, 5.63, 0], [0.61, 0, 7.44]], "born_charges_e": [{"site": "Ba1", "mean": 2.7, "tensor": [[2.97, 0, 0.11], [0, 2.47, 0], [0.24, 0, 2.65]]}, {"site": "Ba2", "mean": 2.83, "tensor": [[2.6, 0, -0.21], [0, 2.76, 0], [-0.18, 0, 3.12]]}, {"site": "Fe", "mean": 0.33, "tensor": [[0.63, 0, 0.93], [0, -1.43, 0], [0.55, 0, 1.8]]}, {"site": "N1", "mean": -3.27, "tensor": [[-3.87, 0, -0.9], [0, -2.17, 0], [-0.82, 0, -3.75]]}, {"site": "N2", "mean": -2.59, "tensor": [[-2.33, 0, 0.07], [0, -1.62, 0], [0.2, 0, -3.82]]}], "infrared_active_frequencies_cm-1": [62, 94, 109, 127, 130, 176, 199, 270, 323, 427, 502, 534], "permittivity_that_each_adds": [7.54, 1.03, 0.2, 1.72, 2.59, 1.69, 0.6, 0.43, 1.0, 0.31, 0.65, 0.56], "other_optical_frequencies_cm-1": [70, 76, 87, 98, 102, 128, 140, 148, 180, 225, 262, 318, 403, 535, 561], "highest_polar_longitudinal_frequency_cm-1": 627}, "ground_state": {"method": "r²SCAN", "program": "dft", "energy_above_hull_meV_per_atom": 43, "magnetic_order": "antiferromagnetic"}, "notes_on_the_results": {"notes": ["In r²SCAN the gap is under 0.3 eV, so the crystal was relaxed again in r²SCAN+U, with a U of 2.5 eV on Fe. These results are for that crystal, and the structure that is given is the one from which it began. The new cell is 1.7% larger, and its gap on the k-mesh is 0.82 eV.", "Of the 18.3 that the ions add to the mean permittivity, 7.54 comes from the vibration at 62 cm⁻¹ (kinetic energy 64% Ba, 24% Fe and 11% N), 2.59 from that at 130 cm⁻¹ (55% Fe, 24% Ba and 22% N) and 1.72 from that at 127 cm⁻¹ (57% Ba, 32% Fe and 12% N). The polar vibrations' mean frequency, weighted by what each adds and taken over inverse squares, is 87 cm⁻¹.", "The lowest optical vibration's kinetic energy is 64% Ba, 24% Fe and 11% N, and the highest one's 98% N.", "Where the gap without exact exchange is narrow or closed, as it is here, HSE06's electronic permittivity can be far off.", "The structure's symmetry forbids piezoelectricity.", "For comparison, the crystal was relaxed again and calculated wholly in PBEsol, with a U of 3.5 eV on Fe. Against the new cell's, its volume there is 4.9% smaller. Its gap on the k-mesh is then 0.51 eV. That gives a mean electronic permittivity of 9.91 and a static one of 27.7, with the lowest vibration at 66 cm⁻¹. That relaxation, and any run in PBEsol with phonons or Berry phases, count in this record's times, but not in its values.", "The remaining notes are on the crystal's structure and ground state.", "Calculated moments can open a gap as narrow as this crystal's in one that is really a metal, as r²SCAN's do in TaSe₂, though a real gap may also be wider."]}, "run_times": {"this_property": ["r²SCAN+U single point, 4 runs (10 atoms, spin-polarised): from 16 s (30 k-points, light settings) to 23 s (45 k-points) on 4 vCPUs (Intel Xeon), summing to 78 s.", "r²SCAN+U single point, 2 runs (10 atoms, spin-polarised): 10 s (180 k-points) and 12 s (240 k-points) on 16 vCPUs (AMD EPYC).", "r²SCAN+U search for the lowest filling of the orbitals, 2 runs (10 atoms, 16 k-points, spin-polarised, light settings): 15 to 16 s each on 4 vCPUs (Intel Xeon).", "r²SCAN+U relaxation (10 atoms, 100 k-points, spin-polarised, 6 steps): 37 s on 16 vCPUs (Intel Xeon).", "r²SCAN+U single point with band energies, 3 runs (10 atoms, 180 k-points, spin-polarised): from 23 s (bands at 20 k-points) to 60 s (bands at 182 k-points) on 16 vCPUs (Intel Xeon), summing to 1.8 min.", "r²SCAN+U finite-difference Γ-point phonons with their ground state (10 atoms, 108 k-points, spin-polarised): 7.1 min on 16 vCPUs (Intel Xeon).", "r²SCAN+U single point with Berry-phase polarisation, 21 runs (10 atoms, 7×7×7 k-mesh, spin-polarised): 26 s to 1.7 min each on 16 vCPUs (Intel Xeon), summing to 19 min.", "HSE06 single point (10 atoms, 45 k-points, spin-polarised): 4.0 min on 16 vCPUs (Intel Xeon).", "HSE06 DFPT permittivity and Born charges with their ground state (10 atoms, 45 k-points, further k-points of its own for the field's response, spin-polarised): 12 min on 32 vCPUs (Intel Xeon).", "PBEsol+U single point, 10 runs (10 atoms, spin-polarised): from 11 s (30 k-points, light settings) to 64 s (240 k-points) on 4 vCPUs (Intel Xeon), summing to 3.7 min.", "PBEsol+U search for the lowest filling of the orbitals, 2 runs (10 atoms, 16 k-points, spin-polarised, light settings): 10 to 11 s each on 4 vCPUs (Intel Xeon).", "PBEsol+U relaxation (10 atoms, 100 k-points, spin-polarised, 7 steps): 35 s on 16 vCPUs (Intel Xeon).", "PBEsol+U single point with band energies, 3 runs (10 atoms, 192 k-points, spin-polarised): from 13 s (bands at 22 k-points) to 40 s (bands at 187 k-points) on 16 vCPUs (Intel Xeon), summing to 73 s.", "PBEsol+U DFPT Γ-point phonons, permittivity and Born charges with their ground state (10 atoms, 192 k-points, further k-points of its own for the field's response, spin-polarised): 3.7 min on 16 vCPUs (Intel Xeon).", "Together these used 17 vCPU-hours."]}}